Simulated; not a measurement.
{"formula": "Ce2U3O10", "space_group": "P-1", "property": "orbital make-up of the electronic states", "method": {"name": "r²SCAN+U (U = 1 eV on Ce and 1 eV on uranium), with Löwdin's projections of the states", "program": "dft", "known_error": "We haven't tested it with a U on an f shell, and without a U another choice of orbitals often changes a share by 10 to 60% of itself, and typically moves a centre by 0.1 eV, or by 0.3 for an early metal's d and 0.7 for a metal's p."}, "notes": ["The DFT code projects the states on free atoms' orbitals, made orthogonal by Löwdin's method, and our own script averages over energy, so counts and shares are approximate.", "A shell's centre is the mean energy of the middle 80% of its filled states, over all its element's atoms, and its marks are the means around their 10% and 90% points. Its count includes its share of the bonds, so a formally empty shell has one too.", "What a shell has below the lowest energy that is counted, as in the 2s bands of N, O and F, is left out, so its count can be short.", "Energies are from the Fermi level, and states are counted down to −12 eV. A shell may have gaps between its marks, so its centre is a mean and needn't be a level. Weight in a distant band can pull a mark far out, and the centre too.", "The U lowers the filled states of the shell that it acts on and raises the empty ones, so these figures depend on its size.", "In reality the 5f states of U are much changed by spin–orbit coupling and by correlation, which are left out, so their figures are only a rough guide.", "Densities of states are of both spins, and are converged to about 5%, except beside narrow peaks and in dips. Those at the Fermi level are averaged over about 0.1 eV, so beside a steep edge they take in its tail.", "The rest of the states lies in shells that aren't named, such as most elements' outer s, or in no orbital, as between the atoms. Most metals' empty p shells aren't projected on, so their neighbours' counts and shares take in part of that weight.", "The d shells of Ce and U are wide enough to take in part of the neighbours' states, so their weight in the filled states and at the Fermi level can be too high.", "These states are calculated without spin–orbit coupling, which would split Ce 4f.", "The remaining notes are on the crystal's structure and ground state.", "The ground state's moments on uranium are the spins alone, without the orbital moments that spin–orbit coupling brings. The real moments on uranium, and their order, may be quite different, or they may vanish.", "r²SCAN+U can choose the wrong magnetic order, or give one to a crystal that really has none."], "caution": "The crystal's structure or ground state is in some doubt; see the notes after the results.", "structure": {"cell": {"a": 5.471, "b": 6.682, "c": 6.7, "alpha": 80, "beta": 66.28, "gamma": 65.87}, "sites": [["Ce", "2i", 0.1964, 0.4012, 0.2012], ["U", "1a", 0, 0, 0], ["U", "2i", 0.4018, 0.8004, 0.3977], ["O", "2i", 0.0259, 0.0925, 0.2926], ["O", "2i", 0.168, 0.2921, 0.8926], ["O", "2i", 0.2569, 0.5105, 0.4904], ["O", "2i", 0.329, 0.7158, 0.0856], ["O", "2i", 0.4668, 0.9085, 0.6957]], "relaxed_in": "r²SCAN+U (U = 1 eV on Ce and 1 eV on uranium)", "starting_structure": "a calculated one from the Alexandria database"}, "values": {"filled_shells": {"Ce 5d": {"electrons_per_atom": 1.3, "centre_eV": -4.94, "lower_mark_eV": -6.1, "upper_mark_eV": -3.4}, "Ce 4f": {"electrons_per_atom": 1.0, "centre_eV": -1.49, "lower_mark_eV": -4.2, "upper_mark_eV": 0.0}, "U 6d": {"electrons_per_atom": 1.4, "centre_eV": -5.29, "lower_mark_eV": -6.2, "upper_mark_eV": -3.8}, "U 5f": {"electrons_per_atom": 2.6, "centre_eV": -1.86, "lower_mark_eV": -4.6, "upper_mark_eV": -0.2}, "O 2p": {"electrons_per_atom": 4.7, "centre_eV": -4.21, "lower_mark_eV": -5.8, "upper_mark_eV": -2.9}}, "states_at_the_fermi_level_per_eV_per_atom": 0.43, "mean_states_per_eV_per_atom_in_ranges_from_the_fermi_level": {"−1.5 to 0 eV": 0.27, "−0.3 to 0 eV": 0.55, "0 to 0.3 eV": 0.22, "0 to 1.5 eV": 0.73}, "shares_at_the_fermi_level_percent": {"Ce 4f": 82, "U 5f": 13, "O 2p": 4, "U 6d": 1, "the rest": 1}, "states_at_the_fermi_level_per_eV_per_atom_of_its_element": {"Ce 5d": 0.007, "Ce 4f": 2.66, "U 6d": 0.011, "U 5f": 0.27, "O 2p": 0.025}}, "ground_state": {"method": "r²SCAN+U", "program": "dft", "energy_above_hull_meV_per_atom": 6, "magnetic_order": "ferromagnetic"}, "notes_on_the_results": {"notes": ["Within 1.5 eV of the Fermi level the density of states, per eV and atom and averaged over about 0.1 eV, is highest (2.20) at the upper end of that range. Unaveraged, it is under 0.002, as in a gap or a very light band, from about −1.13 to −0.62 eV.", "The remaining notes are on the crystal's structure and ground state.", "The crystal's relaxation began in space group C2/m with 15 atoms in the primitive cell, and didn't keep that symmetry.", "The electrons with a U may settle in several states, and this is the lowest that a search found in this cell. An order of f orbitals can distort a crystal far more here than it really does.", "The ground state's Fermi level lies about 0.1 eV below a gap of about 0.4 eV, with 1 hole between them for every 15 atoms.", "The crystal comes out as a metal with its U, which suits insulators: a U favours moments, and an order of charges or orbitals that would open a gap can be missed."]}, "run_times": {"this_property": ["r²SCAN+U single point with density of states (30 atoms, 144 k-points, 847-point k-mesh for the density of states, spin-polarised): 21 min on 16 vCPUs (Intel Xeon)."]}}